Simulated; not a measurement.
{"formula": "Na2PaTaN4", "space_group": "P2/m", "property": "Bader charges", "method": {"name": "r²SCAN, with Bader's analysis of the density", "program": "our DFT code", "known_error": "In our tests on over 100 crystals, our DFT code's and VASP's mean charges of an element differed by 0.01 e in the median, and by about 0.3 e at most, in perchlorates, where our DFT code's match a calculation with all the electrons."}, "notes": ["A Bader charge is not an oxidation state: in a salt it's usually smaller, and in an alloy it also counts how the atoms share the space.", "Our own script averages the atoms' charges, and gives any maximum of the density on a bond between two like atoms of a non-metal or metalloid to those atoms.", "The values leave out spin–orbit coupling.", "The remaining notes are on the crystal's structure and ground state.", "Few compounds of Pa have been made, so a missing competing phase is likelier than usual.", "With spin–orbit coupling a gap in r²SCAN is usually too narrow, so it needn't be nearer the real one than the gap without."], "values": {"mean_charges_e": {"Na": 0.85, "Pa": 2.5, "Ta": 2.57, "N": -1.69}, "mean_basin_volumes_Å3": {"Na": 8.5, "Pa": 16.4, "Ta": 10.6, "N": 16.3}}, "structure": {"cell": {"a": 5.794, "b": 3.334, "c": 5.962, "beta": 108.57}, "sites": [["Na", "1a", 0, 0, 0], ["Na", "1e", 0.5, 0.5, 0], ["Pa", "1f", 0, 0.5, 0.5], ["Ta", "1g", 0.5, 0, 0.5], ["N", "2m", 0.2533, 0, 0.6914], ["N", "2n", 0.2834, 0.5, 0.3116]], "relaxed_in": "r²SCAN", "starting_structure": "a calculated one from the Alexandria database"}, "ground_state": {"method": "r²SCAN", "program": "our DFT code", "energy_above_hull_meV_per_atom": 53, "magnetic_order": "none"}, "notes_on_the_results": {"notes": ["The remaining notes are on the crystal's structure and ground state.", "At its size, the gap in r²SCAN is typically 20 to 40% too narrow, by our tests, and can be under half the real one."]}, "run_times": {"this_property": ["Our DFT code, r²SCAN single point with Bader charges (8 atoms, 336 k-points): 30 s on 4 vCPUs (Intel Xeon)."]}}